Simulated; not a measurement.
{"material": "amorphous Y₀.₆Si₀.₄O₁.₇ on SiGe", "family": "amorphous insulators on silicon, germanium and other cubic channels", "design": {"channel": "SiGe", "host": "Y", "guest": "Si", "share": 0.4, "nitrogen": 0}, "what": "one periodic stack of amorphous Y₀.₆Si₀.₄O₁.₇ and SiGe(001), with two interfaces", "formula": "Y28Ge44O96Si63", "method": "A stack is periodic, with two abrupt interfaces on SiGe(001), and has no native oxide, interlayer, hydrogen or fixed charge. The insulator has just enough extra anions to take the electrons of the faces' cut bonds. The channel is an unstrained, ordered cell of eight atoms, and not a random alloy. The insulator was melted and quenched between the faces by the learned potential PET-MAD, with every mass set to 25 u, under restraints that keep the channel whole, its back bonds free of anions, the anions apart and the film unpolarised. Then r²SCAN relaxed it for up to about eight steps at one k-point, with the channel's inner planes held, and lined up the two sides by the potentials at their atoms. The insulator's edges are medians over 6 cells of the glass alone, which PET-MAD quenched and r²SCAN relaxed. They are from PBE0 with 1/ε∞ of exact exchange, in one snapshot of PET-MAD's zero-point and 300 K vibrations. The channel's edges are HSE06's at r²SCAN's lattice, with the valence edge raised as spin–orbit coupling raises r²SCAN's. The code is our DFT code, but for the channel's lattice and spin–orbit shift and the glass's ε∞, which are VASP's.", "check_against_measurements": {"summary": "This method failed its check, against internal photoemission from one group on 12 channels and photoemission from seven groups on silicon. Between channels, a change in the insulator's conduction edge over the channel's valence edge was 0.68 eV off (root mean square), where 0.5 was allowed and predicting no change gives 0.70. A change of insulator was 0.69 eV off for electrons, against 0.64, and 0.87 for holes, against 0.92. Without silica, both were about twice as far off as predicting no change. Against internal photoemission, the conduction edges of insulators other than silica lay 0.5 eV too low on silicon, on average, and 0.5 eV too high on germanium. Barriers for holes were 0.7 eV too high on average, and Al₂O₃'s and HfO₂'s on silicon 0.9 to 2.3 eV too high. Nine of the alloy channels weren't compared, SiGe among them. The channel's gap, which the barrier for electrons subtracts, is unchecked, as are the density, the permittivity and the bonds.", "properties": {}}, "caveats": ["The potential feels no long-range field, and it sets where the ions near the interface end up, and so the interface's dipole. Melting eight pairs again in r²SCAN moved their mean barriers by up to 0.7 eV, and the standard errors leave that out.", "A stack has a gap if r²SCAN gives it over 0.3 eV at its one k-point. The others are averaged in, and the mean is unsound if they are the majority.", "By our own rule, a cell is partly crystallised if its cations' strongest Bragg peak is over half a perfect crystal's. Glassy ones have 0.15 to 0.4 of it, and some lie between.", "The hybrid's gaps of these glasses can miss those of real films by about 2 eV either way. Silica's is 9.9 eV against a measured 8.9 (Afanas'ev and Stesmans, 2000)."], "this_stack": {"electron_barrier_ev": 2.279, "hole_barrier_ev": 3.749, "r2scan_gap_at_one_k_point_ev": 1.134}, "mean_of_all_stacks": {"electron_barrier_ev": 2.466, "hole_barrier_ev": 3.56, "percent_with_a_gap": 90.0}, "partly_crystallised": false, "strongest_bragg_peak_of_the_cations": 0.186, "mean_atom_of_the_channel_faces": {"bonds_to_insulator_anions": 2.062, "bonds_to_insulator_cations": 0.0, "bonds_along_the_face": 0.0, "share_with_under_four_bonds": 0.0}, "largest_force_left_ev_angstrom": 0.096, "quench_ps": 13.8, "structure_from_learned_potential": {"lattice_angstrom": [[11.106, 0.0, 0.0], [0.0, 11.106, 0.0], [0.0, 0.0, 31.569]], "sites_fractional": [["Si", 0.9646, 0.9509, 0.4437], ["Ge", 0.2413, 0.2515, 0.4401], ["Si", 0.027, 0.5191, 0.4437], ["Ge", 0.238, 0.7326, 0.4421], ["Si", 0.5199, 0.0087, 0.4349], ["Ge", 0.7242, 0.2318, 0.4391], ["Si", 0.555, 0.5416, 0.4433], ["Ge", 0.755, 0.7513, 0.4264], ["Si", 0.1205, 0.38, 0.3967], ["Ge", 0.3699, 0.1184, 0.3972], ["Si", 0.1165, 0.8687, 0.3984], ["Ge", 0.3925, 0.6263, 0.4003], ["Si", 0.6221, 0.3839, 0.3969], ["Ge", 0.8839, 0.1174, 0.4007], ["Si", 0.622, 0.8802, 0.3886], ["Ge", 0.8917, 0.6144, 0.3939], ["Si", 0.0031, 0.2492, 0.3542], ["Ge", 0.2415, 0.9973, 0.3534], ["Si", 0.0043, 0.7487, 0.3511], ["Ge", 0.2528, 0.5035, 0.3543], ["Si", 0.4981, 0.2499, 0.354], ["Ge", 0.7538, 0.007, 0.3506], ["Si", 0.5009, 0.7485, 0.3507], ["Ge", 0.7502, 0.4988, 0.3516], ["Si", 0.1223, 0.125, 0.3078], ["Ge", 0.3778, 0.375, 0.3078], ["Si", 0.1223, 0.625, 0.3078], ["Ge", 0.3778, 0.875, 0.3078], ["Si", 0.6223, 0.125, 0.3078], ["Ge", 0.8778, 0.375, 0.3078], ["Si", 0.6223, 0.625, 0.3078], ["Ge", 0.8778, 0.875, 0.3078], ["Si", 0.0027, 0.0, 0.2639], ["Ge", 0.2472, 0.25, 0.2639], ["Si", 0.0027, 0.5, 0.2639], ["Ge", 0.2472, 0.75, 0.2639], ["Si", 0.5027, 0.0, 0.2639], ["Ge", 0.7472, 0.25, 0.2639], ["Si", 0.5027, 0.5, 0.2639], ["Ge", 0.7472, 0.75, 0.2639], ["Si", 0.1223, 0.375, 0.2199], ["Ge", 0.3778, 0.125, 0.2199], ["Si", 0.1223, 0.875, 0.2199], ["Ge", 0.3778, 0.625, 0.2199], ["Si", 0.6223, 0.375, 0.2199], ["Ge", 0.8778, 0.125, 0.2199], ["Si", 0.6223, 0.875, 0.2199], ["Ge", 0.8778, 0.625, 0.2199], ["Si", 0.0027, 0.25, 0.1759], ["Ge", 0.2472, 0.0, 0.1759], ["Si", 0.0027, 0.75, 0.1759], ["Ge", 0.2472, 0.5, 0.1759], ["Si", 0.5027, 0.25, 0.1759], ["Ge", 0.7472, 0.0, 0.1759], ["Si", 0.5027, 0.75, 0.1759], ["Ge", 0.7472, 0.5, 0.1759], ["Si", 0.1223, 0.125, 0.1319], ["Ge", 0.3778, 0.375, 0.1319], ["Si", 0.1223, 0.625, 0.1319], ["Ge", 0.3778, 0.875, 0.1319], ["Si", 0.6223, 0.125, 0.1319], ["Ge", 0.8778, 0.375, 0.1319], ["Si", 0.6223, 0.625, 0.1319], ["Ge", 0.8778, 0.875, 0.1319], ["Si", 0.0017, 0.9989, 0.0902], ["Ge", 0.2533, 0.2463, 0.0882], ["Si", 0.0089, 0.499, 0.0866], ["Ge", 0.2508, 0.7407, 0.0857], ["Si", 0.5064, 1.0, 0.0871], ["Ge", 0.7459, 0.2501, 0.0865], ["Si", 0.4981, 0.508, 0.0863], ["Ge", 0.7519, 0.7411, 0.0864], ["Si", 0.1327, 0.3719, 0.0442], ["Ge", 0.3833, 0.1259, 0.043], ["Si", 0.1185, 0.8721, 0.0483], ["Ge", 0.3796, 0.6233, 0.0339], ["Si", 0.6196, 0.3832, 0.0447], ["Ge", 0.8815, 0.1204, 0.0452], ["Si", 0.621, 0.8659, 0.0441], ["Ge", 0.8908, 0.6217, 0.0406], ["Si", 0.0299, 0.2256, 0.0062], ["Ge", 0.239, 0.9995, 0.0048], ["Si", 0.9893, 0.7753, 0.999], ["Ge", 0.2755, 0.4551, 0.9896], ["Si", 0.4937, 0.2675, 0.0011], ["Ge", 0.772, 0.9678, 0.0029], ["Si", 0.4722, 0.7945, 0.9955], ["Ge", 0.7449, 0.5072, 0.9978], ["O", 0.4886, 0.034, 0.7831], ["Si", 0.9535, 0.9025, 0.7813], ["O", 0.4882, 0.5068, 0.8228], ["O", 0.7051, 0.0021, 0.9518], ["Si", 0.9434, 0.5375, 0.5347], ["O", 0.939, 0.3568, 0.8916], ["Si", 0.597, 0.6517, 0.9292], ["O", 0.3164, 0.314, 0.5696], ["O", 0.2398, 0.4093, 0.7644], ["Y", 0.358, 0.2389, 0.7605], ["O", 0.5186, 0.7745, 0.9453], ["Y", 0.9695, 0.532, 0.6402], ["O", 0.9316, 0.1843, 0.5291], ["O", 0.883, 0.3658, 0.6257], ["O", 0.7242, 0.2534, 0.4969], ["O", 0.5254, 0.4883, 0.4889], ["Si", 0.0591, 0.1224, 0.5101], ["O", 0.4778, 0.1212, 0.5426], ["O", 0.0523, 0.722, 0.9559], ["Y", 0.6634, 0.9178, 0.7604], ["O", 0.5758, 0.3153, 0.7813], ["Si", 0.2, 0.4922, 0.804], ["O", 0.8833, 0.866, 0.9829], ["Y", 0.212, 0.8065, 0.6231], ["O", 0.2659, 0.6791, 0.5682], ["Si", 0.4509, 0.6472, 0.6674], ["Si", 0.7848, 0.1545, 0.5284], ["Y", 0.6913, 0.8106, 0.6369], ["O", 0.665, 0.7082, 0.8874], ["Y", 0.3213, 0.1045, 0.5823], ["O", 0.1366, 0.4045, 0.6374], ["O", 0.4, 0.3497, 0.9728], ["Y", 0.1647, 0.7959, 0.8225], ["Y", 0.9669, 0.1853, 0.8565], ["O", 0.2707, 0.7878, 0.4929], ["Si", 0.4452, 0.2551, 0.6723], ["O", 0.5899, 0.6425, 0.6495], ["O", 0.6771, 0.9595, 0.8325], ["O", 0.3404, 0.9018, 0.5643], ["O", 0.9592, 0.1596, 0.727], ["O", 0.7727, 0.4304, 0.9486], ["Si", 0.8567, 0.3232, 0.9324], ["Y", 0.2577, 0.4866, 0.5893], ["O", 0.3565, 0.55, 0.6472], ["O", 0.936, 0.0398, 0.8008], ["O", 0.4196, 0.1502, 0.6391], ["O", 0.4971, 0.1738, 0.7132], ["O", 0.2527, 0.4469, 0.8496], ["Y", 0.6737, 0.2626, 0.7168], ["O", 0.6396, 0.7245, 0.7801], ["O", 0.7151, 0.1738, 0.6555], ["Y", 0.2179, 0.4828, 0.6951], ["Y", 0.0323, 0.2759, 0.597], ["Si", 0.717, 0.0817, 0.6175], ["O", 0.1335, 0.6134, 0.4542], ["O", 0.3746, 0.8979, 0.9926], ["O", 0.8635, 0.6349, 0.7612], ["O", 0.1137, 0.1806, 0.4678], ["O", 0.3906, 0.7799, 0.6597], ["Y", 0.7969, 0.6731, 0.8289], ["Si", 0.6587, 0.1298, 0.9328], ["O", 0.072, 0.8813, 0.8884], ["Y", 0.5931, 0.1496, 0.8281], ["O", 0.7595, 0.4348, 0.7179], ["Y", 0.0873, 0.4935, 0.8874], ["O", 0.174, 0.9394, 0.9572], ["O", 0.6723, 0.631, 0.9727], ["O", 0.9496, 0.2917, 0.9699], ["O", 0.0274, 0.8962, 0.5876], ["Si", 0.0464, 0.7413, 0.9046], ["O", 0.6073, 0.8866, 0.6956], ["O", 0.9612, 0.4732, 0.4867], ["O", 0.7139, 0.7832, 0.5646], ["O", 0.0277, 0.1094, 0.635], ["O", 0.6096, 0.1214, 0.4429], ["O", 0.9588, 0.68, 0.5288], ["O", 0.3792, 0.1919, 0.836], ["Y", 0.4682, 0.3117, 0.5247], ["O", 0.2647, 0.9866, 0.8161], ["O", 0.2265, 0.4613, 0.9365], ["O", 0.8303, 0.9822, 0.6189], ["O", 0.756, 0.0146, 0.5219], ["O", 0.5895, 0.2086, 0.9678], ["O", 0.2426, 0.632, 0.7929], ["O", 0.6099, 0.9878, 0.609], ["Y", 0.6948, 0.6156, 0.7186], ["O", 0.2466, 0.9807, 0.6515], ["Si", 0.258, 0.1147, 0.8452], ["O", 0.6596, 0.6462, 0.4583], ["O", 0.1396, 0.1312, 0.5514], ["O", 0.5666, 0.4382, 0.5694], ["Y", 0.4489, 0.6684, 0.7841], ["O", 0.481, 0.7368, 0.5351], ["O", 0.3297, 0.319, 0.6939], ["O", 0.8598, 0.8504, 0.4586], ["O", 0.938, 0.6572, 0.887], ["O", 0.0553, 0.4926, 0.8141], ["O", 0.5889, 0.3314, 0.8618], ["O", 0.8329, 0.6828, 0.6685], ["Si", 0.1232, 0.0016, 0.9158], ["O", 0.7321, 0.4855, 0.8145], ["Y", 0.558, 0.937, 0.5399], ["O", 0.7387, 0.1826, 0.5775], ["O", 0.3709, 0.8468, 0.755], ["Y", 0.5745, 0.888, 0.8822], ["O", 0.2781, 0.0846, 0.7332], ["O", 0.8522, 0.8786, 0.7463], ["O", 0.493, 0.9295, 0.4751], ["O", 0.7757, 0.2075, 0.9154], ["Y", 0.4132, 0.9746, 0.6901], ["O", 0.5536, 0.3499, 0.6638], ["O", 0.1426, 0.1897, 0.8309], ["Si", 0.8789, 0.1447, 0.768], ["O", 0.5688, 0.0897, 0.8954], ["O", 0.1389, 0.1414, 0.9921], ["O", 0.0105, 0.988, 0.4927], ["O", 0.4715, 0.6107, 0.7181], ["O", 0.0074, 0.8994, 0.6702], ["O", 0.81, 0.5105, 0.5544], ["O", 0.7363, 0.1139, 0.7608], ["Y", 0.6309, 0.6003, 0.5381], ["Y", 0.6914, 0.3637, 0.6132], ["Si", 0.3907, 0.9327, 0.7953], ["Y", 0.8864, 0.8515, 0.5382], ["Y", 0.114, 0.0502, 0.7016], ["O", 0.0463, 0.48, 0.5667], ["O", 0.3371, 0.3211, 0.4745], ["O", 0.4316, 0.8377, 0.8332], ["Y", 0.984, 0.7294, 0.7111], ["O", 0.0142, 0.0928, 0.9122], ["O", 0.1623, 0.6804, 0.8804], ["O", 0.5049, 0.548, 0.9181], ["O", 0.1174, 0.6659, 0.6585], ["O", 0.0237, 0.5129, 0.7105], ["O", 0.9603, 0.8054, 0.819], ["O", 0.2437, 0.0583, 0.8922], ["Si", 0.9783, 0.9741, 0.6273], ["Y", 0.4119, 0.41, 0.8891], ["Si", 0.6038, 0.4167, 0.8195], ["O", 0.8783, 0.2637, 0.7978], ["Y", 0.9135, 0.4472, 0.7634], ["Si", 0.3398, 0.7727, 0.5382], ["O", 0.0829, 0.8837, 0.7571]]}, "structure_after_r2scan": {"lattice_angstrom": [[11.106, 0.0, 0.0], [0.0, 11.106, 0.0], [0.0, 0.0, 31.569]], "sites_fractional": [["Si", 0.9583, 0.9474, 0.4436], ["Ge", 0.2354, 0.25, 0.4397], ["Si", 0.022, 0.5168, 0.4439], ["Ge", 0.2299, 0.7296, 0.442], ["Si", 0.515, 0.0075, 0.4349], ["Ge", 0.7176, 0.2292, 0.4387], ["Si", 0.5487, 0.5372, 0.4423], ["Ge", 0.7487, 0.7495, 0.4262], ["Si", 0.1168, 0.3781, 0.3971], ["Ge", 0.3646, 0.1174, 0.3976], ["Si", 0.112, 0.8659, 0.3987], ["Ge", 0.3874, 0.6274, 0.4009], ["Si", 0.6207, 0.382, 0.3964], ["Ge", 0.8786, 0.1164, 0.4019], ["Si", 0.6183, 0.8798, 0.3889], ["Ge", 0.8873, 0.6146, 0.3946], ["Si", 0.0002, 0.2473, 0.3541], ["Ge", 0.239, 0.9946, 0.3529], ["Si", 0.0014, 0.7465, 0.3508], ["Ge", 0.2503, 0.5019, 0.3542], ["Si", 0.4952, 0.2477, 0.3538], ["Ge", 0.7519, 0.0045, 0.3507], ["Si", 0.4984, 0.7473, 0.3506], ["Ge", 0.7488, 0.4972, 0.3512], ["Si", 0.1223, 0.125, 0.3078], ["Ge", 0.3778, 0.375, 0.3078], ["Si", 0.1223, 0.625, 0.3078], ["Ge", 0.3778, 0.875, 0.3078], ["Si", 0.6223, 0.125, 0.3078], ["Ge", 0.8778, 0.375, 0.3078], ["Si", 0.6223, 0.625, 0.3078], ["Ge", 0.8778, 0.875, 0.3078], ["Si", 0.0027, 0.0, 0.2639], ["Ge", 0.2472, 0.25, 0.2639], ["Si", 0.0027, 0.5, 0.2639], ["Ge", 0.2472, 0.75, 0.2639], ["Si", 0.5027, 0.0, 0.2639], ["Ge", 0.7472, 0.25, 0.2639], ["Si", 0.5027, 0.5, 0.2639], ["Ge", 0.7472, 0.75, 0.2639], ["Si", 0.1223, 0.375, 0.2199], ["Ge", 0.3778, 0.125, 0.2199], ["Si", 0.1223, 0.875, 0.2199], ["Ge", 0.3778, 0.625, 0.2199], ["Si", 0.6223, 0.375, 0.2199], ["Ge", 0.8778, 0.125, 0.2199], ["Si", 0.6223, 0.875, 0.2199], ["Ge", 0.8778, 0.625, 0.2199], ["Si", 0.0027, 0.25, 0.1759], ["Ge", 0.2472, 0.0, 0.1759], ["Si", 0.0027, 0.75, 0.1759], ["Ge", 0.2472, 0.5, 0.1759], ["Si", 0.5027, 0.25, 0.1759], ["Ge", 0.7472, 0.0, 0.1759], ["Si", 0.5027, 0.75, 0.1759], ["Ge", 0.7472, 0.5, 0.1759], ["Si", 0.1223, 0.125, 0.1319], ["Ge", 0.3778, 0.375, 0.1319], ["Si", 0.1223, 0.625, 0.1319], ["Ge", 0.3778, 0.875, 0.1319], ["Si", 0.6223, 0.125, 0.1319], ["Ge", 0.8778, 0.375, 0.1319], ["Si", 0.6223, 0.625, 0.1319], ["Ge", 0.8778, 0.875, 0.1319], ["Si", 0.9993, 0.0003, 0.0901], ["Ge", 0.2532, 0.2475, 0.0886], ["Si", 0.0076, 0.5005, 0.0872], ["Ge", 0.2499, 0.7417, 0.0858], ["Si", 0.5057, 0.0004, 0.0874], ["Ge", 0.746, 0.2512, 0.0871], ["Si", 0.4977, 0.5082, 0.0865], ["Ge", 0.7517, 0.7419, 0.0867], ["Si", 0.1313, 0.374, 0.0454], ["Ge", 0.3843, 0.1277, 0.0429], ["Si", 0.1182, 0.8746, 0.0483], ["Ge", 0.3794, 0.6245, 0.0339], ["Si", 0.6204, 0.3842, 0.0451], ["Ge", 0.8799, 0.1242, 0.0447], ["Si", 0.6211, 0.8666, 0.0444], ["Ge", 0.8911, 0.6239, 0.0402], ["Si", 0.0312, 0.2288, 0.007], ["Ge", 0.239, 0.0021, 0.0059], ["Si", 0.9876, 0.7805, 0.9995], ["Ge", 0.273, 0.4577, 0.9919], ["Si", 0.4934, 0.2718, 0.0017], ["Ge", 0.7699, 0.9709, 0.0043], ["Si", 0.4723, 0.795, 0.9968], ["Ge", 0.7433, 0.5103, 0.9989], ["O", 0.4931, 0.0434, 0.7834], ["Si", 0.959, 0.9085, 0.7814], ["O", 0.4949, 0.5112, 0.8216], ["O", 0.7022, 0.0073, 0.9533], ["Si", 0.9336, 0.5289, 0.5352], ["O", 0.9405, 0.3637, 0.8923], ["Si", 0.5964, 0.6553, 0.9297], ["O", 0.3009, 0.3125, 0.571], ["O", 0.2509, 0.414, 0.766], ["Y", 0.3703, 0.2426, 0.7592], ["O", 0.5158, 0.7761, 0.946], ["Y", 0.9663, 0.523, 0.6469], ["O", 0.9279, 0.1782, 0.5284], ["O", 0.8841, 0.3604, 0.6254], ["O", 0.7228, 0.2509, 0.4964], ["O", 0.5204, 0.4825, 0.4881], ["Si", 0.0553, 0.1172, 0.5092], ["O", 0.4699, 0.1208, 0.5437], ["O", 0.0511, 0.7303, 0.956], ["Y", 0.6654, 0.9213, 0.759], ["O", 0.585, 0.3207, 0.7794], ["Si", 0.206, 0.4963, 0.8052], ["O", 0.8814, 0.8705, 0.9836], ["Y", 0.2106, 0.8052, 0.6231], ["O", 0.2584, 0.6794, 0.5679], ["Si", 0.4496, 0.6502, 0.6674], ["Si", 0.7816, 0.1496, 0.5271], ["Y", 0.6908, 0.8077, 0.6363], ["O", 0.663, 0.7137, 0.8878], ["Y", 0.3142, 0.1011, 0.5835], ["O", 0.1352, 0.4049, 0.6399], ["O", 0.3955, 0.3527, 0.9751], ["Y", 0.1714, 0.8032, 0.8235], ["Y", 0.9703, 0.1926, 0.8577], ["O", 0.2635, 0.7882, 0.4924], ["Si", 0.4544, 0.2595, 0.671], ["O", 0.5892, 0.6431, 0.6507], ["O", 0.68, 0.9568, 0.832], ["O", 0.3364, 0.8998, 0.5641], ["O", 0.9633, 0.1641, 0.7279], ["O", 0.7742, 0.4336, 0.9499], ["Si", 0.86, 0.3285, 0.9334], ["Y", 0.2506, 0.4885, 0.5899], ["O", 0.3544, 0.5551, 0.6465], ["O", 0.9408, 0.0449, 0.8018], ["O", 0.42, 0.1555, 0.6385], ["O", 0.5079, 0.177, 0.7113], ["O", 0.2596, 0.4563, 0.8513], ["Y", 0.6866, 0.2651, 0.7138], ["O", 0.6401, 0.7287, 0.7791], ["O", 0.7224, 0.1668, 0.6551], ["Y", 0.2242, 0.4862, 0.6965], ["Y", 0.0375, 0.2772, 0.5961], ["Si", 0.7176, 0.078, 0.6164], ["O", 0.1291, 0.609, 0.4565], ["O", 0.3761, 0.8997, 0.9955], ["O", 0.8654, 0.6418, 0.7616], ["O", 0.1081, 0.176, 0.467], ["O", 0.3914, 0.7834, 0.6592], ["Y", 0.798, 0.684, 0.829], ["Si", 0.6601, 0.1348, 0.9331], ["O", 0.0763, 0.889, 0.8884], ["Y", 0.6064, 0.1542, 0.8266], ["O", 0.7708, 0.4393, 0.7166], ["Y", 0.0917, 0.4994, 0.889], ["O", 0.1828, 0.9452, 0.9565], ["O", 0.6732, 0.6347, 0.9729], ["O", 0.9545, 0.2974, 0.9702], ["O", 0.0288, 0.8923, 0.5874], ["Si", 0.0463, 0.7497, 0.9047], ["O", 0.6103, 0.8869, 0.6948], ["O", 0.9553, 0.4687, 0.4869], ["O", 0.7073, 0.7792, 0.5646], ["O", 0.0285, 0.1088, 0.6339], ["O", 0.5988, 0.1239, 0.4447], ["O", 0.9411, 0.6724, 0.5302], ["O", 0.3847, 0.2026, 0.8362], ["Y", 0.4555, 0.3105, 0.5254], ["O", 0.2679, 0.9999, 0.8139], ["O", 0.22, 0.4674, 0.9396], ["O", 0.8316, 0.9785, 0.6162], ["O", 0.75, 0.0104, 0.5211], ["O", 0.5836, 0.2145, 0.966], ["O", 0.245, 0.6378, 0.7941], ["O", 0.6085, 0.9857, 0.6093], ["Y", 0.6966, 0.6172, 0.7189], ["O", 0.248, 0.983, 0.6497], ["Si", 0.2634, 0.125, 0.8448], ["O", 0.6531, 0.6425, 0.4577], ["O", 0.1361, 0.1265, 0.5505], ["O", 0.5551, 0.4401, 0.5691], ["Y", 0.4499, 0.6749, 0.7836], ["O", 0.4737, 0.7339, 0.5342], ["O", 0.3439, 0.3283, 0.6941], ["O", 0.8541, 0.8471, 0.459], ["O", 0.9372, 0.6671, 0.8868], ["O", 0.0616, 0.493, 0.8152], ["O", 0.5996, 0.3361, 0.8598], ["O", 0.8335, 0.6835, 0.6699], ["Si", 0.1315, 0.0082, 0.9154], ["O", 0.7376, 0.4941, 0.8129], ["Y", 0.5512, 0.9359, 0.5398], ["O", 0.735, 0.1782, 0.5762], ["O", 0.3776, 0.856, 0.7536], ["Y", 0.5734, 0.8928, 0.882], ["O", 0.2845, 0.0916, 0.7304], ["O", 0.856, 0.885, 0.7472], ["O", 0.4898, 0.9285, 0.4755], ["O", 0.7798, 0.2109, 0.9173], ["Y", 0.4174, 0.98, 0.6876], ["O", 0.5653, 0.3504, 0.661], ["O", 0.1463, 0.2007, 0.8328], ["Si", 0.8829, 0.1487, 0.7689], ["O", 0.5775, 0.0948, 0.8936], ["O", 0.1398, 0.1439, 0.9929], ["O", 0.0072, 0.982, 0.4927], ["O", 0.465, 0.6134, 0.7182], ["O", 0.0085, 0.9015, 0.6698], ["O", 0.7997, 0.495, 0.554], ["O", 0.7406, 0.117, 0.7612], ["Y", 0.6223, 0.5982, 0.5364], ["Y", 0.6954, 0.3649, 0.6074], ["Si", 0.3933, 0.9424, 0.7939], ["Y", 0.8807, 0.8481, 0.5387], ["Y", 0.1169, 0.0527, 0.7012], ["O", 0.0394, 0.4755, 0.567], ["O", 0.3256, 0.3197, 0.4761], ["O", 0.4285, 0.8459, 0.8324], ["Y", 0.986, 0.7339, 0.7117], ["O", 0.0238, 0.1012, 0.9125], ["O", 0.1622, 0.6871, 0.8809], ["O", 0.5081, 0.5482, 0.9183], ["O", 0.1153, 0.6652, 0.6591], ["O", 0.031, 0.5162, 0.7143], ["O", 0.9673, 0.81, 0.8186], ["O", 0.2522, 0.0625, 0.8911], ["Si", 0.9795, 0.9732, 0.6262], ["Y", 0.4221, 0.4101, 0.8866], ["Si", 0.6111, 0.4219, 0.8175], ["O", 0.8781, 0.2673, 0.7989], ["Y", 0.9154, 0.454, 0.7663], ["Si", 0.333, 0.7716, 0.5374], ["O", 0.0874, 0.8913, 0.7567]]}, "definitions": "The barrier for holes is the channel's valence edge less the insulator's, and that for electrons is the insulator's conduction edge less the channel's. By our own rule, the glass's valence edge passes over one filled level for every 20 anions, which in oxides usually puts it 0.2 to 0.7 eV under the highest, and with nitrogen can put it further. Its conduction edge passes over up to as many empty levels that are spread over fewer than ten atoms.", "run_times": ["r²SCAN and HSE06 on the channel's crystal in our DFT code (8 atoms): 40 s on 16 vCPUs (AMD EPYC).", "melt, quench and vibrations of the glass with PET-MAD, 6 runs (108 atoms): 786 to 2,354 s each on 4 vCPUs (AMD EPYC, Intel Xeon).", "r²SCAN relaxation of the glass in our DFT code, 6 runs (108 atoms): 112 to 362 s each on 16 vCPUs (AMD EPYC, Intel Xeon).", "levels of the glass in our DFT code, once with HSE06 and twice with dielectric-dependent PBE0, 6 runs (108 atoms): 221 to 355 s each on 16 vCPUs (AMD EPYC, Intel Xeon).", "melt and quench of the insulator on the channel with PET-MAD, 10 runs (231 atoms): 892 to 1,309 s each on 16 vCPUs (AMD EPYC).", "r²SCAN relaxation of the stack in our DFT code, 10 runs (231 atoms): 173 to 556 s each on 16 vCPUs (AMD EPYC, Intel Xeon)."]}